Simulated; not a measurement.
{"formula": "Zr2Co3Ga5", "space_group": "Ibam", "property": "magnetic ground state among collinear orders", "method": {"name": "r²SCAN", "program": "dft", "known_error": "On metals of V to Ni other than oxides and halides in our tests, it told rightly whether a magnet has a net moment or is an antiferromagnet in 82 of 96, made strong magnets' net moments 14% too large on average, and gave moments to 13 of 22 that have no magnetic order. Its competing phases and elements may have used any of our builds. Put on one zero, their energies agreed within 0.13 meV per atom in nine of ten, but about one magnetic run in fifty ended in another state."}, "notes": ["The moments are spins alone, and a site's is that within a sphere whose radius is about 0.4 of its atom's shortest bond.", "A label such as Co1 counts that element's sites, in the structure's order.", "The polarisation is averaged over about 0.1 eV.", "Moments that are too large can reverse the polarisation's sign, as they do in iron.", "r²SCAN puts the magnetic metals Cr, Fe and Co too low in energy beside many of their compounds, so one that has been made can seem unstable, most of all where that element is among its competing phases.", "In our tests r²SCAN made most magnetic metals' net moments too large, a few by over half. A weak moment can be several times too large, and even a large one may not be real."], "caution": "Some of these results are doubtful; see the notes after them.", "values": {"magnetic_order": "ferromagnetic", "kind_of_order_is_decided_in_this_method": false, "net_moment_μB_per_formula_unit": 2.1, "magnetisation_T": 0.16, "site_moments_μB": {"Co1": 1.26, "Co2": 0.56}, "spin_polarisation_at_fermi_level_percent": 51, "list_of_orders": [{"order": "parallel spins", "energy_meV_per_magnetic_atom": 0}, {"order": "spins opposed in all of the Co1–Co1 pairs at 2.64 Å, none of the Co2–Co2 pairs at 3.01 Å and half of the Co1–Co2 pairs at 4.52 Å", "energy_meV_per_magnetic_atom": 8.4}, {"order": "spins opposed in half of the Co1–Co1 pairs at 2.64 Å, half of the Co2–Co2 pairs at 3.01 Å and 1/4 of the Co1–Co2 pairs at 4.52 Å (0.3 to 0.8 μB on Co)", "energy_meV_per_magnetic_atom": 15.1}]}, "structure": {"cell": {"a": 9.282, "b": 12.238, "c": 5.272}, "sites": [["Zr", "8j", 0.2233, 0.35, 0], ["Co", "4a", 0, 0, 0.25], ["Co", "8j", 0.0786, 0.6512, 0], ["Ga", "4b", 0.5, 0, 0.25], ["Ga", "8g", 0, 0.2008, 0.25], ["Ga", "8j", 0.1885, 0.0841, 0]], "relaxed_in": "r²SCAN", "starting_structure": "a calculated one from the Alexandria database"}, "ground_state": {"method": "r²SCAN", "program": "dft", "energy_above_hull_meV_per_atom": 51}, "notes_on_the_results": {"notes": ["By their coarse meshes of k-points, the list's energies can be several meV off.", "The magnetic order is undecided, since the lowest states are too close to rank with confidence. One of them has opposed spins and no net moment, and the values are for another.", "This is the lowest state found from 14 collinear starts. The list's distances and energies, per Co, are from rougher runs with fewer k-points, on the structure relaxed from parallel spins. With the two compared states relaxed and with the full k-points, the best other state lies 1.6 meV per Co higher. The list leaves out further states, from +15.8 up."]}}